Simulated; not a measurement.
{"series": "Selective deposition: Co(CO)₃(NO) [tricarbonyl(nitrosyl)cobalt], after SiMe₃(NMe₂) [(dimethylamino)trimethylsilane], on two surfaces. The first is each member in turn, and the second is amorphous SiO₂ with 4.1 OH per nm²", "what_changes": "the first surface", "about": "These values are gathered from the members' own records, and the series may have further members that aren't given here. A pair of members is compared in the methods that have both. The methods disagree on it if two put it in opposite orders, each by more than any stated margin, and it's otherwise too close to tell if one is within that margin. Signs are counted likewise. A percentage is null where the mean size is within the margin. Agreement between methods doesn't show that they're right.", "quantities": [{"quantity": "the inhibitor's binding energy on the first clean surface less that on the second, in eV, which is negative where the first binds it more strongly", "methods_and_checks": ["Plane-wave PAW DFT, on periodic slabs. Learned potentials quenched any glass and proposed the poses and paths, and r²SCAN+rVV10 refined the lowest, so it gives the structures, bond lengths and charges. The other functionals' energies are single points on those structures, with hybrids only where the slab has a gap. A lower pose or path may exist, and only a few sorts of first reaction were searched. This method's transition states missed our check against measurements: r²SCAN+rVV10 put 18 of 19, mostly of small molecules on silicon and metals, lower against the gas than experiments do, and was off by 0.38 eV on average (76% of their mean size, or 3.7 decades in a rate at 250 °C), and rev-vdW-DF2 by 0.30 eV (59%). A second check judged r²SCAN+rVV10's mean errors by pass marks that we fixed beforehand. Its measurements are mostly of small molecules, and its desorptions mostly of weakly bound ones, near 200 K. The 55 free-energy barriers to desorption from metals were 22% off, mostly too high, which passes, but is no better than guessing one value for all (rev-vdW-DF2 was 30% off, mostly too low, and misses). Without Au and Ag r²SCAN+rVV10's error is 32%, which would miss. The 31 on bare oxides and graphite were 18% off, which passes (rev-vdW-DF2 was 29% off, and misses). The 20 prefactors of desorption were 1.5 decades off, mostly too high, which only just passes, but is no better than guessing one value for all. The 16 free-energy barriers to a first reaction on metals were 26% off, mostly too low, which misses (rev-vdW-DF2 was 26% off, mostly too low, and misses). The 14 free-energy barriers to a layer's decomposition on metals were 51% off, mostly too high, which misses, and is no better than guessing one value for all (rev-vdW-DF2 was 50% off, and misses). The worst was four times too high, in a perfect layer that left its fragments no free site, and 3 more layers gave no value. The 10 chances that a precursor reacts at a collision were 4.2 decades off, too high in 8, which misses, and is no better than guessing one value for all (rev-vdW-DF2 was 4.0 decades off, too high in 8, and misses). About half of those references are our estimates from the dose that saturates a face, whereas the calculation is for its best site. The 12 chances that H₂ or CH₄ reacts at a collision with a metal were 1.6 decades off, too high in 12, which passes (rev-vdW-DF2 was 1.0 decades off, too high in 10, and passes). The 43 full layers' densities were 27% off, which misses. On metals the outcome was right for 42 of 43 molecules that react on heating, and 18 of 27 that leave whole, which misses. Another 5 of its slowest cases hadn't ended. No rate was checked for a precursor of Mo, Ru or Hf, on a native oxide, or for any precursor on a layer. These are calculated steps on ideal slabs, and no forecast of whether or where a film grows, even where the methods agree. A rule that we built on such steps called 22 of 50 published cases of selective deposition rightly (44%), where always saying “no selectivity” gets 25."], "members": [{"member": "bare Cu(111)", "r²SCAN+rVV10": 0.15, "rev-vdW-DF2": 0.4, "optB88-vdW": 0.49}, {"member": "bare Ru(0001)", "r²SCAN+rVV10": -0.37, "rev-vdW-DF2": -0.04, "optB88-vdW": 0.14}, {"member": "bare TiN(100)", "r²SCAN+rVV10": -0.13, "rev-vdW-DF2": 0.08, "optB88-vdW": 0.14}], "agreement": {"margin": 0.05, "all methods": {"on_each_member's_sign": {"agree": 1, "disagree": 2}, "on_each_pair's_order": {"agree": 2, "disagree": 0, "too_close_to_tell": 1}}, "rev-vdW-DF2 against r²SCAN+rVV10": {"on_each_member's_sign": {"agree": 1, "disagree": 1, "too_close_to_tell": 1}, "on_each_pair's_order": {"agree": 3, "disagree": 0}, "mean_difference": 0.263, "mean_absolute_difference_as_percent_of_the_mean_size": 121.5, "mean_absolute_difference_in_changes_between_members_as_percent_of_their_mean_size": 23.1}, "optB88-vdW against r²SCAN+rVV10": {"on_each_member's_sign": {"agree": 1, "disagree": 2}, "on_each_pair's_order": {"agree": 2, "disagree": 0, "too_close_to_tell": 1}, "mean_difference": 0.373, "mean_absolute_difference_as_percent_of_the_mean_size": 172.3, "mean_absolute_difference_in_changes_between_members_as_percent_of_their_mean_size": 46.2}}}]}